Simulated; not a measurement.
{"material": "amorphous SiO₂/largely crystalline HfO₂ with an oxide layer of Ce", "family": "dipole layers between amorphous silica and largely crystalline hafnia", "design": {"dopant": "Ce", "codopant": null, "share": 50}, "added_cations_1e14_per_cm2": {"Ce": 7.26}, "method": "Learned potentials made this structure. NEP89 quenched the two films, and PET-MAD relaxed them, and then, with every mass set to 25 u, melted the middle of the stack at 5000 K, held it at 3200 K for 4.5 ps, cooled it to 1400 K in 9 ps and then to 100 K, and relaxed it. r²SCAN at 500 eV (PAW, Γ point, dipole correction) then relaxed it for up to 12 steps, towards 0.12 eV/Å. Atoms tagged 0 stayed where the potentials put them, and those tagged 2 moved as one body. The undoped stacks' and crystalline oxides' values were calculated beforehand in the DFT code, with the same PAW files. A threshold shift is the vacuum step of a blank, which is the same stack with a layer of HfO₂, less this stack's.", "check_against_measurements": "This method missed its check: for six elements, differences between mean shifts were 0.32 V off, where 0.25 was allowed and predicting no change gives 0.44. That supports a large change's direction, and not its size. The other quantities are unchecked. No measured shift was compared for Ce.", "limits": "There is no silicon channel, gate metal or fixed charge, and the layer was put at the interface by hand. The potentials have no explicit long-range electrostatics. PET-MAD's energies favour large dipoles more than r²SCAN's do, so it probably exaggerates differences between layers. The slab's free faces can set its gap. The melt's height is fixed by an assumed volume for each oxide, which the added thickness mostly repeats.", "note": "This is one small glass. Its step scatters from glass to glass by 0.6 to 1.2 V, depending on the layer, so only the mean of many is a prediction. A state's shares are as the DFT code divides it among the atoms, and another division would give other shares.", "zero_of_the_shifts": "The blank only adds HfO₂ to HfO₂, which should shift nothing, yet its vacuum step lies 0.26 ± 0.05 V from that of the stack with no layer, for an unknown cause. So the zero of these shifts is unsure by about that much, and those from the blank were mostly more negative than the measured ones.", "threshold_shift_of_all_cells_V": {"mean": -0.481, "standard_error": 0.057, "cells": 124, "mean_from_the_stack_with_no_layer": -0.22}, "r2SCAN": {"vacuum_step_hafnia_less_silica_eV": -0.41, "slab_gap_eV": 0.971, "highest_filled_state_shares": {"O": 0.95, "Si": 0.0, "Hf": 0.05, "Ce": 0.0}, "lowest_empty_state_shares": {"O": 0.04, "Si": 0.0, "Hf": 0.0, "Ce": 0.95}, "threshold_shift_V": -0.588, "largest_force_left_eV_per_angstrom": 0.073, "dopants": {"Ce": {"effective_coordination_number": 4.74, "oxygen_bond_angstrom": 2.203, "share_of_its_oxygens_on_Si": 0.44, "share_of_its_oxygens_on_Hf": 0.64}}, "Si_O_Si_bridges": 39, "oxygens_on_one_Si": 18, "O_O_bonds": 0}, "structure_from_the_learned_potentials": {"cell_angstrom": [10.5, 10.5, 30.0], "elements": "O O Si Si Si Si O Si O O O Si O O O O O O O O Si Si Si Si O O O O O O O Si O O O O O O Si O Si O O O Si Si Si Si O O Si Si Si O O O Si O O O O O O Si Si Si O O O O O O Hf O O O Hf O Hf O O Hf Hf O Hf O O O O Hf O Hf Hf O O O O O O O O O O O O O O O O Hf O O Hf Hf O Hf O O O O Hf Hf Hf O Hf Hf Hf Hf O O O O O O Hf O O O O Hf Hf O O Hf O O O Ce O O O Ce Ce Ce O Ce O Ce O O O O Ce O Ce O O O", "tags": "010000111110011101010010010000100010011011011011111011111011000100110000112111222221222122211122112221212111111212222112121212211211222112112121111111111111111111111111", "positions_angstrom": [[1.488, 1.186, 7.118], [3.343, 1.265, 10.138], [5.208, 3.607, 6.463], [2.001, 6.512, 8.684], [0.108, 1.765, 7.813], [2.524, 10.424, 6.893], [9.004, 2.925, 11.27], [8.41, 4.399, 15.013], [2.882, 3.319, 11.558], [3.178, 4.319, 15.663], [9.122, 4.673, 16.454], [10.142, 4.735, 8.113], [2.964, 9.984, 8.411], [9.088, 0.474, 10.6], [4.987, 9.725, 10.419], [0.465, 10.431, 13.71], [0.076, 7.246, 5.319], [1.714, 9.199, 11.682], [6.92, 10.474, 6.331], [6.4, 0.538, 12.362], [5.449, 0.636, 6.665], [6.545, 5.991, 6.604], [4.094, 4.374, 11.746], [3.738, 6.014, 6.328], [5.057, 3.62, 8.079], [6.793, 3.807, 9.94], [7.717, 6.801, 5.848], [5.443, 2.107, 5.986], [2.614, 6.814, 5.495], [1.752, 9.341, 5.961], [1.976, 7.241, 10.128], [5.653, 4.68, 9.142], [9.348, 0.839, 7.304], [1.266, 7.563, 7.687], [10.16, 8.739, 9.892], [9.539, 5.99, 7.292], [3.376, 6.123, 7.912], [5.847, 8.382, 12.566], [8.224, 4.192, 10.58], [9.103, 8.836, 6.434], [6.178, 9.65, 11.589], [0.247, 1.941, 9.362], [10.342, 3.314, 7.333], [7.203, 0.86, 15.327], [5.978, 5.959, 15.675], [9.23, 7.217, 6.248], [2.521, 1.762, 11.468], [1.89, 10.061, 13.12], [4.581, 5.037, 10.298], [9.163, 4.589, 9.351], [10.027, 1.772, 10.787], [4.172, 0.146, 9.29], [3.521, 2.848, 16.207], [7.992, 5.406, 11.604], [0.886, 1.665, 11.637], [7.631, 8.971, 11.016], [0.79, 8.095, 10.912], [7.96, 9.428, 8.528], [2.93, 0.784, 12.707], [10.432, 7.204, 11.918], [6.523, 4.466, 6.037], [3.907, 4.44, 5.9], [3.986, 0.092, 6.145], [8.744, 9.538, 9.958], [1.427, 7.761, 6.071], [8.323, 10.082, 7.102], [5.268, 3.626, 12.578], [3.436, 5.651, 12.482], [5.176, 6.732, 6.137], [1.083, 5.178, 8.724], [6.45, 5.825, 8.255], [5.37, 0.556, 8.284], [9.183, 3.984, 18.455], [1.949, 5.405, 20.982], [7.387, 4.192, 22.859], [7.756, 5.439, 18.963], [7.316, 1.436, 20.461], [9.201, 5.607, 21.114], [7.387, 7.973, 24.238], [0.392, 6.726, 22.656], [3.887, 4.197, 22.868], [5.638, 5.308, 23.142], [3.885, 7.976, 24.243], [6.551, 3.255, 20.638], [5.637, 0.064, 23.15], [0.387, 4.196, 22.868], [9.137, 1.427, 24.63], [7.751, 0.464, 18.663], [2.136, 1.432, 24.638], [3.887, 2.728, 24.262], [5.637, 1.429, 24.628], [0.364, 6.822, 20.437], [7.655, 6.759, 20.524], [5.678, 0.328, 21.036], [2.137, 9.124, 24.674], [2.137, 3.876, 24.681], [2.595, 6.122, 18.278], [5.091, 2.419, 15.955], [9.133, 3.872, 24.68], [0.39, 9.45, 22.858], [3.879, 1.478, 22.675], [3.479, 8.138, 16.872], [2.136, 6.681, 24.621], [0.174, 0.367, 18.908], [7.386, 1.474, 22.673], [9.061, 5.673, 14.233], [10.384, 0.947, 16.304], [4.355, 8.026, 19.348], [0.15, 5.376, 18.983], [9.179, 9.437, 18.964], [9.007, 9.05, 16.922], [3.875, 6.726, 22.657], [6.486, 1.294, 17.225], [0.389, 7.974, 24.243], [5.639, 9.12, 24.67], [2.137, 0.07, 23.156], [7.387, 9.447, 22.852], [0.408, 8.098, 18.511], [2.734, 0.05, 18.402], [3.885, 9.451, 22.858], [1.452, 1.386, 17.429], [0.387, 2.727, 24.262], [3.741, 6.495, 20.528], [9.138, 6.677, 24.61], [0.252, 1.466, 20.577], [9.137, 5.308, 23.142], [2.137, 5.314, 23.147], [2.437, 8.572, 18.554], [3.921, 4.555, 19.777], [5.64, 3.874, 24.68], [2.51, 1.678, 15.743], [9.211, 2.699, 20.064], [5.635, 6.68, 24.608], [0.389, 1.479, 22.675], [7.387, 2.725, 24.258], [2.137, 7.878, 20.483], [9.044, 0.254, 21.011], [9.136, 9.117, 24.668], [5.465, 10.101, 17.092], [1.947, 4.274, 19.073], [9.138, 0.064, 23.151], [5.739, 5.998, 20.885], [7.385, 6.72, 22.654], [3.036, 6.224, 16.32], [9.302, 8.103, 20.555], [9.194, 8.322, 14.331], [8.41, 2.98, 14.267], [8.454, 7.122, 12.748], [5.21, 5.725, 17.116], [0.534, 3.092, 18.006], [2.05, 0.229, 21.076], [3.748, 1.208, 20.246], [3.872, 7.599, 12.957], [6.334, 2.248, 13.839], [6.739, 4.659, 15.047], [9.71, 7.075, 16.203], [1.897, 2.637, 20.281], [5.854, 4.183, 18.97], [4.699, 6.573, 14.828], [7.468, 3.052, 17.766], [2.76, 9.015, 14.004], [7.091, 7.097, 15.943], [9.268, 10.477, 15.026], [5.39, 1.831, 18.881], [5.753, 8.235, 17.613], [1.174, 6.73, 15.753], [7.314, 8.235, 19.117], [3.107, 2.901, 17.836]]}, "structure_after_r2SCAN": {"cell_angstrom": [10.5, 10.5, 30.0], "elements": "O O Si Si Si Si O Si O O O Si O O O O O O O O Si Si Si Si O O O O O O O Si O O O O O O Si O Si O O O Si Si Si Si O O Si Si Si O O O Si O O O O O O Si Si Si O O O O O O Hf O O O Hf O Hf O O Hf Hf O Hf O O O O Hf O Hf Hf O O O O O O O O O O O O O O O O Hf O O Hf Hf O Hf O O O O Hf Hf Hf O Hf Hf Hf Hf O O O O O O Hf O O O O Hf Hf O O Hf O O O Ce O O O Ce Ce Ce O Ce O Ce O O O O Ce O Ce O O O", "tags": "010000111110011101010010010000100010011011011011111011111011000100110000112111222221222122211122112221212111111212222112121212211211222112112121111111111111111111111111", "positions_angstrom": [[1.488, 1.186, 7.118], [3.342, 1.226, 10.188], [5.208, 3.607, 6.463], [2.001, 6.512, 8.684], [0.108, 1.765, 7.813], [2.524, 10.424, 6.893], [8.977, 2.871, 11.244], [7.994, 4.234, 15.086], [2.806, 3.292, 11.542], [2.79, 4.083, 15.57], [8.662, 4.438, 16.55], [10.142, 4.735, 8.113], [2.964, 9.984, 8.411], [9.058, 0.401, 10.629], [4.963, 9.68, 10.378], [0.273, 10.339, 13.715], [0.076, 7.246, 5.319], [1.668, 9.153, 11.752], [6.92, 10.474, 6.331], [6.278, 0.376, 12.437], [5.449, 0.636, 6.665], [6.545, 5.991, 6.604], [4.048, 4.325, 11.72], [3.738, 6.014, 6.328], [5.057, 3.62, 8.079], [6.788, 3.762, 9.893], [7.717, 6.801, 5.848], [5.443, 2.107, 5.986], [2.614, 6.814, 5.495], [1.752, 9.341, 5.961], [1.961, 7.24, 10.129], [5.653, 4.68, 9.142], [9.348, 0.839, 7.304], [1.266, 7.563, 7.687], [10.067, 8.608, 10.013], [9.539, 5.99, 7.292], [3.376, 6.123, 7.912], [5.661, 8.247, 12.518], [8.21, 4.132, 10.552], [9.103, 8.836, 6.434], [6.072, 9.528, 11.593], [0.216, 1.889, 9.367], [10.342, 3.314, 7.333], [6.908, 0.745, 15.387], [5.573, 5.728, 15.805], [9.23, 7.217, 6.248], [2.472, 1.723, 11.487], [1.744, 10.058, 13.185], [4.568, 5.0, 10.293], [9.165, 4.578, 9.352], [9.989, 1.708, 10.784], [4.172, 0.146, 9.29], [3.075, 2.624, 16.196], [7.939, 5.338, 11.576], [0.841, 1.596, 11.641], [7.547, 8.9, 11.034], [0.776, 8.018, 10.981], [7.96, 9.428, 8.528], [2.828, 0.763, 12.769], [10.53, 7.069, 12.029], [6.523, 4.466, 6.037], [3.907, 4.44, 5.9], [3.986, 0.092, 6.145], [8.682, 9.47, 9.996], [1.427, 7.761, 6.071], [8.323, 10.082, 7.102], [5.19, 3.535, 12.542], [3.418, 5.622, 12.457], [5.176, 6.732, 6.137], [1.083, 5.178, 8.724], [6.45, 5.825, 8.255], [5.37, 0.556, 8.284], [8.683, 3.645, 18.548], [1.441, 5.041, 21.049], [6.886, 3.8, 22.938], [7.223, 5.05, 19.054], [6.859, 1.101, 20.573], [8.689, 5.233, 21.187], [6.886, 7.581, 24.317], [-0.109, 6.334, 22.736], [3.386, 3.806, 22.948], [5.137, 4.917, 23.221], [3.384, 7.584, 24.323], [5.886, 2.818, 20.706], [5.136, -0.327, 23.23], [-0.114, 3.805, 22.947], [8.636, 1.035, 24.71], [7.189, 0.079, 18.764], [1.635, 1.04, 24.717], [3.386, 2.336, 24.341], [5.136, 1.037, 24.708], [-0.158, 6.465, 20.566], [7.155, 6.39, 20.591], [5.206, -0.051, 21.089], [1.636, 8.732, 24.754], [1.636, 3.485, 24.76], [2.074, 5.785, 18.268], [4.656, 2.172, 15.982], [8.632, 3.48, 24.759], [-0.111, 9.059, 22.938], [3.378, 1.087, 22.754], [2.964, 7.847, 16.955], [1.635, 6.29, 24.701], [-0.29, 0.05, 18.953], [6.885, 1.082, 22.752], [8.608, 5.537, 14.335], [10.03, 0.714, 16.37], [3.822, 7.717, 19.435], [-0.368, 5.074, 19.067], [8.691, 9.134, 19.082], [8.625, 8.881, 16.951], [3.374, 6.335, 22.737], [6.011, 0.952, 17.279], [-0.112, 7.582, 24.322], [5.138, 8.728, 24.749], [1.636, -0.322, 23.235], [6.886, 9.055, 22.931], [-0.127, 7.766, 18.542], [2.291, -0.272, 18.489], [3.384, 9.06, 22.938], [1.064, 1.148, 17.546], [-0.114, 2.335, 24.342], [3.251, 6.17, 20.63], [8.637, 6.285, 24.689], [-0.207, 1.095, 20.656], [8.636, 4.916, 23.221], [1.636, 4.922, 23.226], [1.903, 8.254, 18.638], [3.412, 4.274, 19.842], [5.139, 3.482, 24.76], [2.087, 1.407, 15.806], [8.705, 2.33, 20.145], [5.134, 6.288, 24.688], [-0.112, 1.087, 22.755], [6.886, 2.333, 24.338], [1.607, 7.521, 20.541], [8.581, -0.127, 21.056], [8.635, 8.726, 24.747], [5.113, 9.737, 16.862], [1.436, 3.995, 19.132], [8.638, -0.328, 23.23], [5.236, 5.689, 20.928], [6.884, 6.329, 22.734], [2.541, 5.946, 16.361], [8.802, 7.758, 20.651], [8.892, 8.167, 14.4], [8.031, 2.854, 14.263], [8.482, 6.988, 12.736], [4.732, 5.462, 17.189], [0.034, 2.819, 18.047], [1.542, -0.134, 21.148], [3.3, 0.835, 20.356], [3.699, 7.551, 13.113], [5.98, 2.066, 13.941], [6.317, 4.432, 15.151], [9.237, 6.863, 16.416], [1.425, 2.216, 20.178], [5.301, 3.813, 18.981], [4.355, 6.425, 14.932], [7.008, 2.687, 17.842], [2.633, 9.032, 14.098], [6.701, 6.826, 16.158], [8.966, 10.295, 15.038], [4.799, 1.468, 18.811], [5.236, 7.955, 17.724], [0.691, 6.467, 15.812], [6.905, 7.837, 19.108], [2.633, 2.757, 17.803]]}, "run_times": ["melt and quench of 2 cells with the learned potential PET-MAD, 64 runs (168 atoms): 2,114 to 5,692 s each on 4 vCPUs (AMD EPYC, Intel Xeon).", "r²SCAN relaxation, 128 runs (168 atoms): 595 to 18,327 s each on 16 vCPUs (AMD EPYC, Intel Xeon).", "HSE06 single point, 4 runs (168 atoms): 548 to 1,435 s each on 16 vCPUs (AMD EPYC, Intel Xeon)."]}